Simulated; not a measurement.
{"formula": "LaMgInSn", "space_group": "Pmmm", "property": "electric field gradients and quadrupole couplings", "method": {"name": "r²SCAN", "program": "dft", "known_error": "In our tests on 74 crystals, 83 quadrupole couplings of various elements lay typically 10% from the measured ones, and within 25% four times in five, though small ones can be far off."}, "notes": ["The gradients are for atoms at rest. Vzz is the tensor's principal value of largest size. A coupling is the size of eQVzz/h, for the isotope's tabulated quadrupole moment Q (Stone, IAEA, INDC(NDS)-0833, 2021).", "Spin–orbit coupling is left out, which can move the gradients at and beside In and Sn. In our tests it moved some heavy elements' by next to nothing, and Bi's in Bi₂Se₃ by over half."], "caution": "Some of these results are doubtful; see the notes after them.", "values": {"sites": {"La": {"Vzz_1e21_V_per_m2": -2.99, "asymmetry": 0.6, "isotope": "139La", "quadrupole_coupling_size_MHz": 14.9, "highest_NQR_line_MHz": 3.07}, "Mg": {"Vzz_1e21_V_per_m2": 0.53, "asymmetry": 0.63, "isotope": "25Mg", "quadrupole_coupling_size_MHz": 2.55, "highest_NQR_line_MHz": 0.718}, "In": {"Vzz_1e21_V_per_m2": -14.2, "asymmetry": 0.63, "Vzz_axis": "along a", "isotope": "115In", "quadrupole_coupling_size_MHz": 264, "highest_NQR_line_MHz": 42.6}, "Sn": {"Vzz_1e21_V_per_m2": 20.2, "asymmetry": 0.53}}}, "structure": {"cell": {"a": 4.609, "b": 4.758, "c": 4.899}, "sites": [["La", "1a", 0, 0, 0], ["Mg", "1g", 0, 0.5, 0.5], ["In", "1d", 0.5, 0, 0.5], ["Sn", "1f", 0.5, 0.5, 0]], "relaxed_in": "r²SCAN", "starting_structure": "a calculated one from the Alexandria database"}, "ground_state": {"method": "r²SCAN", "program": "dft", "energy_above_hull_meV_per_atom": 81, "magnetic_order": "none"}, "notes_on_the_results": {"notes": ["By Löwdin's projections, In's p orbital along the axis of Vzz holds 0.97 electrons, and the two across it 0.66 each on average. These counts move charge from anions to cations, so they compare only between sites with like neighbours, and to about 0.03 electron. In our tests such counts followed large changes of a gradient, but not always those of about 10%.", "At La, Mg and Sn, a coarser mesh of k-points may change the gradient by up to a quarter, or by 0.04 × 10²¹ V/m² where it is small."]}, "run_times": {"this_property": ["r²SCAN single point with electric field gradients, 2 runs (4 atoms): 15 s (3,718 k-points) and 26 s (9,248 k-points) on 16 vCPUs (AMD EPYC).", "r²SCAN single point (4 atoms, 1,980 k-points): 42 s on 4 vCPUs (AMD EPYC).", "Together these used 14 vCPU-minutes."]}}